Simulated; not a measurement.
{"formula": "GaAlF6", "space_group": "R-3", "property": "Bader charges", "method": {"name": "r²SCAN, with Bader's analysis of the density", "program": "our DFT code", "known_error": "In our tests on over 100 crystals, our DFT code's and VASP's mean charges of an element differed by 0.01 e in the median, and by about 0.3 e at most, in perchlorates, where our DFT code's match a calculation with all the electrons."}, "notes": ["A Bader charge is not an oxidation state: in a salt it's usually smaller, and in an alloy it also counts how the atoms share the space.", "Our own script averages the atoms' charges, and gives any maximum of the density on a bond between two like atoms of a non-metal or metalloid to those atoms.", "The remaining notes are on the crystal's structure and ground state.", "The gap of a halide in r²SCAN is typically 25 to 35% too narrow, by our tests."], "values": {"mean_charges_e": {"Ga": 2.26, "Al": 2.65, "F": -0.82}, "mean_basin_volumes_Å3": {"Ga": 6.3, "Al": 3.0, "F": 13.2}}, "structure": {"cell": {"a": 4.903, "c": 12.792}, "sites": [["Ga", "3a", 0, 0, 0], ["Al", "3b", 0, 0, 0.5], ["F", "18f", 0.0082, 0.3986, 0.2481]], "relaxed_in": "r²SCAN", "starting_structure": "a calculated one from the Alexandria database"}, "ground_state": {"method": "r²SCAN", "program": "our DFT code", "energy_above_hull_meV_per_atom": 4, "magnetic_order": "none"}, "run_times": {"this_property": ["Our DFT code, r²SCAN single point with Bader charges (8 atoms, 432 k-points): 8 s on 4 vCPUs (AMD EPYC)."]}}